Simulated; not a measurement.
{"formula": "Sn3Bi2", "space_group": "Immm", "property": "Bader charges", "method": {"name": "r²SCAN+rVV10, with Bader's analysis of the density", "program": "our DFT code", "known_error": "In our tests on over 100 crystals, our DFT code's and VASP's mean charges of an element differed by 0.01 e in the median, and by about 0.3 e at most, in perchlorates, where our DFT code's match a calculation with all the electrons."}, "notes": ["Sites are numbered by element in the order of the structure's list, and are given only where an element's atoms differ by 0.05 e or more.", "A Bader charge is not an oxidation state: in a salt it's usually smaller, and in an alloy it also counts how the atoms share the space.", "Our own script averages the atoms' charges, and gives any maximum of the density on a bond between two like atoms of a non-metal or metalloid to those atoms.", "Electrons between the atoms, as in an electride, count as an atom's unless the density has a maximum there.", "The values leave out spin–orbit coupling."], "caution": "The crystal's structure or ground state is in some doubt; see the notes after the results.", "structure": {"cell": {"a": 4.103, "b": 8.358, "c": 8.597}, "sites": [["Sn", "2a", 0, 0, 0], ["Sn", "4h", 0, 0.219, 0.5], ["Bi", "4j", 0.5, 0, 0.2897]], "relaxed_in": "r²SCAN+rVV10", "starting_structure": "a calculated one from the Alexandria database"}, "values": {"mean_charges_e": {"Sn": 0.08, "Bi": -0.12}, "charges_of_unlike_sites_e": {"Sn1": 0.0, "Sn2": 0.12}, "mean_basin_volumes_Å3": {"Sn": 27.6, "Bi": 32.3}}, "ground_state": {"method": "r²SCAN+rVV10", "program": "our DFT code", "energy_above_hull_meV_per_atom": 144, "magnetic_order": "none"}, "notes_on_the_results": {"notes": ["The remaining notes are on the crystal's structure and ground state.", "The crystal's relaxation moved far from the starting structure.", "The crystal's relaxation began in space group C2/m with 5 atoms in the primitive cell, and ended within 0.03 Å of the higher symmetry of space group Immm."]}, "run_times": {"this_property": ["Our DFT code, r²SCAN+rVV10 single point with Bader charges (5 atoms, 576 k-points): 13 s on 16 vCPUs (Intel Xeon)."]}}